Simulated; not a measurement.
{"formula": "Ca3Al3NbSi2O14", "space_group": "P321", "property": "surface energy and band edges", "of": {"face": "(1 0 -1 1)", "terminations": ["2 O, with Ca at 0.42 Å, O at 0.66 Å, Al at 1.14 Å, Si at 1.27 Å, 2 O at 1.51 Å, half a plane of O at 1.66 Å and CaNb at 2.12 Å beneath it as cut", "half a plane of O, with 2 O at 1.47 Å, Al at 1.58 Å and Ca at 1.89 Å beneath it as cut"]}, "method": {"name": "r²SCAN on a slab", "program": "dft"}, "notes": ["The cut isn't flat, but goes round some atoms.", "The cut breaks 19.1 Ca–O (2.36 to 2.84 Å), 4.4 Nb–O (1.98 Å) and 1.5 Al–O (1.78 Å) bonds per nm², for the two new faces together.", "The slab's two sides differ, so its energy and stress are their means, and any pair of numbers is in the order of the terminations.", "The slab is bare and stoichiometric. A learned potential (PET-OMat) chose its cut.", "The remaining notes are on the crystal's structure and ground state.", "In a wide-gap oxide of Ti, V, Nb, Ta, Mo or W, the gap in r²SCAN is typically 0 to 15% below the measured edge of absorption, by our tests."], "caution": "Some of these results are doubtful; see the notes after them.", "structure": {"cell": {"a": 8.011, "c": 4.911}, "sites": [["Ca", "3e", 0.4232, 0, 0], ["Al", "3f", 0.7435, 0, 0.5], ["Nb", "1a", 0, 0, 0], ["Si", "2d", "1/3", "2/3", 0.4558], ["O", "2d", "1/3", "2/3", 0.7812], ["O", "6g", 0.0905, 0.2269, 0.7579], ["O", "6g", 0.155, 0.6835, 0.3197]], "relaxed_in": "r²SCAN", "starting_structure": "a calculated one from the Materials Cloud three-dimensional crystals database, as copied in the data set Massive Atomic Diversity", "slab": {"atoms": 115, "thickness_A": 20.0, "surface_cell": {"a": 8.01, "b": 9.4, "gamma": 64.8}}}, "values": {"mean_surface_energy_J_per_m2": null, "ionisation_energy_eV": null, "electron_affinity_eV": null}, "ground_state": {"method": "r²SCAN", "program": "dft", "energy_above_hull_meV_per_atom": 17, "magnetic_order": "none"}, "notes_on_the_results": {"notes": ["As cut, the slab has an electric field inside, from a polar cut or from charge that passes between its sides, and it wasn't relaxed. Another termination of this face needn't have one. Such a field tilts a slab's levels, and makes its energy depend on its thickness. So its figures are unreliable, and none is given as a value."], "on_the_method": {"known_error": "None applies, since it gives no value."}}, "run_times": {"this_property": ["The learned potential PET-OMat, first guess at the structure, which DFT may not use (23 atoms): 12 s on 4 vCPUs (Intel Xeon).", "The learned potential PET-OMat, screening and relaxations of candidate slabs, 5 runs (at most 128 atoms): from 2.2 min (1 face) to 14 min (13 faces) on 16 vCPUs, summing to 24 min.", "r²SCAN relaxation in a fixed cell, 6 runs (cell with vacuum): from 31 s (46 atoms, 8 k-points, 6 steps) to 2.3 min (138 atoms, 4 k-points, 9 steps) on 16 vCPUs (AMD EPYC), summing to 7.3 min.", "r²SCAN single point, 22 runs: from 22 s (23 atoms, 686 k-points) to 9.2 min (138 atoms, 36 k-points, cell with vacuum) on 16 vCPUs (AMD EPYC), summing to 60 min.", "r²SCAN single point, 7 runs: from 12 s (23 atoms, 45 k-points) to 52 s (23 atoms, 108 k-points) on 4 vCPUs (AMD EPYC), summing to 3.5 min.", "r²SCAN single point with band energies, 3 runs (cell with vacuum): from 73 s (69 atoms, 15 k-points, bands at 22 k-points) to 3.3 min (138 atoms, 9 k-points, bands at 14 k-points) on 16 vCPUs (AMD EPYC), summing to 7.4 min.", "r²SCAN single point with band energies, 2 runs (23 atoms, 36 k-points, bands at 1 k-point): 12 to 18 s each on 4 vCPUs (AMD EPYC).", "HSE06 single point with band energies (23 atoms, 36 k-points, bands at 5 k-points): 55 s on 16 vCPUs (Intel Xeon).", "HSE06 single point (46 atoms, 6 k-points, cell with vacuum): 5.7 min on 16 vCPUs (AMD EPYC).", "Together these used 28 vCPU-hours.", "These runs were for 7 cuts of its faces together."]}}